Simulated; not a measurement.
{"material": "amorphous SiO₂/largely crystalline HfO₂ with an oxide layer of 50% Ge and 50% Rb, at 3.6×10¹⁴ cations/cm²", "family": "thinner and thicker dipole layers between amorphous silica and largely crystalline hafnia", "design": {"dopant": "Rb", "codopant": "Ge", "share": 50, "cations": 4}, "added_cations_1e14_per_cm2": {"Ge": 1.81, "Rb": 1.81}, "method": "Learned potentials made this structure. NEP89 quenched the two films, and PET-MAD relaxed them, and then, with every mass set to 25 u, melted the middle of the stack at 5000 K, held it at 3200 K for 4.5 ps, cooled it to 1400 K in 9 ps and then to 100 K, and relaxed it. r²SCAN at 500 eV (PAW, Γ point, dipole correction) then relaxed it for up to 12 steps, towards 0.12 eV/Å. Atoms tagged 0 stayed where the potentials put them, and those tagged 2 moved as one body. The undoped stacks' and crystalline oxides' values were calculated beforehand in the DFT code, with the same PAW files. A threshold shift is the vacuum step of a blank, which is the same stack with a layer of HfO₂, less this stack's. The blank's layer has as many cations as this one. What HSE06 adds to the blank is taken from a blank with eight. No cell was tested for whether bonds still join the silica to the hafnia.", "check_against_measurements": "At this dose the method failed its check. With La, Al and Y, mean shifts from the blank were 0.165 V off, where predicting no shift gives 0.166, though the three came out in the measured order. From the stack with no layer, which wasn't the check's zero, they were 0.05 V off. The measured values were interpolated or scaled from other doses, and the other elements and quantities are unchecked at this one. No measured shift was compared for Ge. No measured shift was compared for Rb.", "limits": "There is no silicon channel, gate metal or fixed charge, and the layer was put at the interface by hand. The potentials have no explicit long-range electrostatics. PET-MAD's energies favour large dipoles more than r²SCAN's do, so it probably exaggerates differences between layers. The slab's free faces can set its gap. The melt's height is fixed by an assumed volume for each oxide, which the added thickness mostly repeats.", "note": "This is one small glass. Its step scatters from glass to glass by 0.6 to 1.2 V, depending on the layer, so only the mean of many is a prediction. A state's shares are as the DFT code divides it among the atoms, and another division would give other shares.", "zero_of_the_shifts": "The blank only adds HfO₂ to HfO₂, which should shift nothing, yet its vacuum step lies 0.21 ± 0.05 V from that of the stack with no layer, for an unknown cause. So the zero of these shifts is unsure by about that much, and those from the blank were mostly more negative than the measured ones.", "threshold_shift_of_all_cells_V": {"mean": -0.811, "standard_error": 0.086, "cells": 125, "mean_from_the_stack_with_no_layer": -0.596}, "r2SCAN": {"vacuum_step_hafnia_less_silica_eV": -1.409, "slab_gap_eV": 3.25, "highest_filled_state_shares": {"O": 0.94, "Si": 0.06, "Hf": 0.0, "Rb": 0.0, "Ge": 0.0}, "lowest_empty_state_shares": {"O": 0.53, "Si": 0.04, "Hf": 0.16, "Rb": 0.01, "Ge": 0.25}, "threshold_shift_V": -0.908, "largest_force_left_eV_per_angstrom": 0.103, "dopants": {"Ge": {"effective_coordination_number": 4.36, "oxygen_bond_angstrom": 1.794, "share_of_its_oxygens_on_Si": 0.5, "share_of_its_oxygens_on_Hf": 0.38}, "Rb": {"effective_coordination_number": 7.85, "oxygen_bond_angstrom": 3.049, "share_of_its_oxygens_on_Si": 0.94, "share_of_its_oxygens_on_Hf": 0.19}}, "Si_O_Si_bridges": 43, "oxygens_on_one_Si": 10, "O_O_bonds": 0}, "structure_from_the_learned_potentials": {"cell_angstrom": [10.5, 10.5, 28.0], "elements": "O O Si O Si O O O O O Si Si O O O O O O O Si O O Si O O O O O Si O O O O Si O Si O Si O O Si O O O Si O O O Si O Si Si Si Si Si O O O O O O O O O Si Si Si Si O Si O Si Hf O O O Hf Hf O O O O O O Hf Hf O O O O O O O O O O O O O O O Hf Hf O O Hf Hf O O Hf Hf O O O Hf O O Hf Hf Hf O Hf O O O O O Hf O O Hf Hf O Hf O O O O Hf Hf O O Hf Hf Rb Ge O O O O Rb Ge O", "tags": "000100110111100000111011001101010000010101100100101111111100111110000000112212212121222121111221222222112111122221221122112121122211211112121112111111111", "positions_angstrom": [[3.497, 2.172, 6.323], [4.709, 10.22, 8.65], [0.591, 2.062, 8.684], [7.497, 2.576, 9.382], [2.102, 1.363, 6.333], [1.678, 7.81, 5.225], [0.769, 2.098, 10.282], [3.637, 3.952, 12.002], [9.574, 1.588, 8.341], [8.748, 0.417, 10.47], [7.059, 4.058, 9.764], [9.636, 5.18, 11.347], [5.831, 3.927, 10.785], [1.025, 2.388, 5.667], [9.637, 4.157, 6.416], [4.038, 8.484, 5.877], [7.383, 0.137, 8.292], [5.687, 0.768, 6.483], [7.038, 7.541, 12.581], [4.868, 4.939, 11.572], [10.436, 5.914, 10.139], [10.448, 8.305, 8.958], [4.74, 1.004, 9.683], [8.25, 4.697, 10.665], [1.365, 6.654, 7.605], [8.922, 6.267, 8.036], [8.405, 7.611, 10.335], [2.298, 7.738, 9.884], [2.509, 8.99, 5.983], [9.093, 9.21, 12.391], [2.26, 10.498, 5.457], [3.49, 1.507, 10.624], [4.19, 7.248, 8.253], [8.236, 1.189, 9.16], [9.948, 6.637, 5.69], [6.011, 10.142, 7.624], [7.526, 5.428, 5.996], [3.973, 7.527, 9.902], [5.747, 3.474, 6.397], [1.232, 5.274, 15.539], [4.978, 2.168, 6.937], [9.411, 6.415, 12.42], [10.43, 3.912, 12.009], [4.911, 2.234, 8.58], [9.001, 5.64, 6.544], [7.284, 6.457, 14.947], [5.216, 6.1, 6.357], [1.629, 1.094, 7.881], [0.54, 2.4, 11.85], [0.963, 3.523, 8.044], [6.239, 6.715, 13.736], [9.525, 7.021, 9.315], [2.531, 4.471, 16.032], [3.489, 2.346, 12.045], [8.484, 7.728, 11.962], [4.23, 6.047, 10.614], [5.578, 5.458, 12.924], [1.966, 2.192, 12.604], [6.573, 4.87, 8.45], [2.074, 9.091, 7.535], [6.136, 9.831, 13.755], [5.898, 0.701, 10.806], [9.729, 7.683, 16.853], [4.591, 1.641, 13.018], [8.873, 0.314, 12.062], [6.244, 4.941, 6.843], [4.938, 7.596, 6.885], [1.471, 7.997, 8.531], [6.199, 8.6, 7.157], [1.042, 6.544, 6.006], [1.518, 5.007, 5.722], [0.704, 3.779, 6.442], [9.623, 8.976, 18.54], [0.946, 2.594, 18.944], [6.157, 6.495, 20.96], [9.657, 3.972, 20.77], [6.186, 3.861, 18.617], [7.907, 5.379, 21.252], [7.903, 9.258, 22.706], [7.783, 7.838, 18.424], [6.157, 3.97, 20.768], [7.881, 2.599, 19.044], [2.657, 6.494, 20.962], [7.649, 1.11, 12.756], [4.406, 5.38, 21.252], [0.905, 0.132, 21.238], [7.91, 6.82, 22.772], [6.261, 2.415, 17.063], [9.656, 1.251, 20.952], [9.489, 5.188, 17.077], [7.903, 5.098, 19.109], [6.362, 10.434, 17.139], [4.469, 5.1, 19.111], [4.404, 9.259, 22.71], [4.407, 6.819, 22.775], [3.931, 5.072, 15.549], [6.154, 9.222, 20.757], [4.405, 4.005, 22.721], [9.657, 6.497, 20.95], [4.405, 1.564, 22.767], [9.657, 9.225, 20.754], [6.158, 7.969, 22.343], [4.366, 6.396, 17.321], [2.557, 0.248, 17.361], [2.657, 9.22, 20.756], [7.951, 6.442, 16.882], [9.57, 3.872, 18.653], [0.884, 7.905, 18.811], [2.367, 2.927, 16.602], [0.906, 5.38, 21.251], [9.657, 7.967, 22.337], [0.907, 4.006, 22.723], [0.906, 1.563, 22.769], [9.646, 10.459, 17.147], [2.657, 7.968, 22.343], [2.656, 1.246, 20.951], [7.929, 10.338, 19.123], [0.779, 1.208, 17.538], [9.657, 2.713, 22.35], [6.156, 2.712, 22.348], [10.183, 1.181, 12.499], [7.944, 1.259, 17.597], [7.905, 4.005, 22.725], [9.603, 2.443, 17.127], [2.655, 3.97, 20.767], [4.496, 10.386, 18.977], [2.614, 7.654, 16.969], [4.405, 0.13, 21.236], [0.902, 6.818, 22.772], [6.156, 1.247, 20.954], [4.598, 1.023, 17.242], [2.682, 3.648, 18.788], [7.906, 1.563, 22.771], [2.63, 9.013, 18.539], [0.797, 10.386, 19.104], [2.614, 5.227, 17.566], [5.682, 8.069, 16.605], [0.905, 9.258, 22.709], [0.771, 6.421, 17.335], [7.906, 0.133, 21.237], [4.317, 2.571, 18.637], [6.189, 5.413, 17.251], [6.132, 9.006, 18.592], [2.656, 2.712, 22.346], [2.176, 9.701, 11.887], [5.256, 9.067, 15.127], [0.704, 5.182, 19.071], [4.415, 7.842, 18.816], [4.512, 8.653, 10.831], [4.224, 10.357, 15.564], [2.357, 6.295, 13.294], [5.966, 0.611, 12.591], [4.907, 7.58, 14.203]]}, "structure_after_r2SCAN": {"cell_angstrom": [10.5, 10.5, 28.0], "elements": "O O Si O Si O O O O O Si Si O O O O O O O Si O O Si O O O O O Si O O O O Si O Si O Si O O Si O O O Si O O O Si O Si Si Si Si Si O O O O O O O O O Si Si Si Si O Si O Si Hf O O O Hf Hf O O O O O O Hf Hf O O O O O O O O O O O O O O O Hf Hf O O Hf Hf O O Hf Hf O O O Hf O O Hf Hf Hf O Hf O O O O O Hf O O Hf Hf O Hf O O O O Hf Hf O O Hf Hf Rb Ge O O O O Rb Ge O", "tags": "000100110111100000111011001101010000010101100100101111111100111110000000112212212121222121111221222222112111122221221122112121122211211112121112111111111", "positions_angstrom": [[3.497, 2.172, 6.323], [4.709, 10.22, 8.65], [0.591, 2.062, 8.684], [7.478, 2.565, 9.397], [2.102, 1.363, 6.333], [1.678, 7.81, 5.225], [0.692, 2.102, 10.29], [3.367, 3.906, 11.751], [9.574, 1.588, 8.341], [8.678, 0.422, 10.491], [6.964, 4.022, 9.766], [9.469, 5.175, 11.378], [5.684, 3.881, 10.718], [1.025, 2.388, 5.667], [9.637, 4.157, 6.416], [4.038, 8.484, 5.877], [7.383, 0.137, 8.292], [5.687, 0.768, 6.483], [6.785, 7.632, 12.427], [4.609, 4.877, 11.371], [10.331, 5.928, 10.212], [10.448, 8.305, 8.958], [4.683, 1.0, 9.669], [8.101, 4.7, 10.691], [1.365, 6.654, 7.605], [8.922, 6.267, 8.036], [8.327, 7.646, 10.287], [2.286, 7.812, 9.89], [2.509, 8.99, 5.983], [8.935, 9.184, 12.399], [2.26, 10.498, 5.457], [3.376, 1.424, 10.57], [4.19, 7.248, 8.253], [8.236, 1.189, 9.16], [9.948, 6.637, 5.69], [6.011, 10.142, 7.624], [7.526, 5.428, 5.996], [3.939, 7.51, 9.867], [5.747, 3.474, 6.397], [-0.019, 5.167, 14.965], [4.978, 2.168, 6.937], [9.165, 6.415, 12.423], [10.295, 3.9, 12.004], [4.911, 2.234, 8.58], [9.001, 5.64, 6.544], [6.408, 6.578, 14.767], [5.216, 6.1, 6.357], [1.629, 1.094, 7.881], [0.404, 2.377, 11.854], [0.963, 3.523, 8.044], [5.687, 6.909, 13.387], [9.488, 7.046, 9.323], [1.231, 4.298, 15.461], [3.319, 2.317, 11.959], [8.285, 7.738, 11.919], [4.004, 5.952, 10.382], [5.195, 5.531, 12.702], [1.832, 2.142, 12.601], [6.573, 4.87, 8.45], [2.074, 9.091, 7.535], [5.739, 9.985, 13.908], [5.809, 0.704, 10.816], [8.428, 7.438, 16.495], [4.483, 1.765, 12.943], [8.738, 0.286, 12.082], [6.244, 4.941, 6.843], [4.938, 7.596, 6.885], [1.471, 7.997, 8.531], [6.199, 8.6, 7.157], [1.042, 6.544, 6.006], [1.518, 5.007, 5.722], [0.704, 3.779, 6.442], [8.334, 8.765, 18.053], [-0.382, 2.346, 18.36], [4.82, 6.279, 20.418], [8.32, 3.756, 20.228], [4.826, 3.58, 18.059], [6.569, 5.164, 20.71], [6.565, 9.043, 22.164], [6.488, 7.633, 18.088], [4.819, 3.754, 20.226], [6.555, 2.385, 18.437], [1.319, 6.278, 20.42], [7.494, 1.009, 12.813], [3.068, 5.164, 20.71], [-0.432, -0.084, 20.696], [6.572, 6.604, 22.23], [4.912, 2.1, 16.522], [8.318, 1.035, 20.41], [8.276, 4.918, 16.595], [6.596, 4.882, 18.55], [5.084, 10.079, 16.49], [3.141, 4.862, 18.578], [3.066, 9.044, 22.168], [3.069, 6.603, 22.233], [2.665, 4.877, 15.022], [4.816, 9.007, 20.214], [3.067, 3.79, 22.179], [8.319, 6.281, 20.408], [3.067, 1.348, 22.225], [8.319, 9.01, 20.212], [4.82, 7.753, 21.8], [3.082, 6.168, 16.828], [1.245, 0.0, 16.737], [1.319, 9.004, 20.214], [6.706, 6.16, 16.664], [8.287, 3.591, 18.115], [-0.384, 7.68, 18.325], [1.03, 2.746, 16.003], [-0.432, 5.164, 20.709], [8.319, 7.752, 21.795], [-0.43, 3.79, 22.181], [-0.432, 1.347, 22.227], [8.342, 10.201, 16.606], [1.319, 7.753, 21.801], [1.318, 1.031, 20.408], [6.565, 10.162, 18.562], [-0.539, 0.956, 16.944], [8.319, 2.497, 21.808], [4.818, 2.497, 21.806], [10.026, 1.189, 12.529], [6.636, 1.012, 16.998], [6.567, 3.79, 22.182], [8.282, 2.186, 16.567], [1.317, 3.754, 20.225], [3.209, 10.172, 18.378], [1.328, 7.444, 16.449], [3.067, -0.085, 20.694], [-0.436, 6.603, 22.23], [4.818, 1.031, 20.412], [3.233, 0.791, 16.65], [1.323, 3.444, 18.24], [6.568, 1.348, 22.228], [1.32, 8.772, 18.002], [-0.503, 10.175, 18.547], [1.312, 5.008, 17.013], [4.348, 7.793, 16.222], [-0.433, 9.043, 22.167], [-0.504, 6.201, 16.812], [6.568, -0.082, 20.695], [2.954, 2.352, 18.038], [4.879, 5.114, 16.712], [4.794, 8.74, 18.111], [1.318, 2.497, 21.804], [2.278, 9.625, 12.141], [4.475, 9.101, 14.887], [-0.557, 4.928, 18.557], [3.066, 7.595, 18.378], [4.593, 8.549, 10.81], [3.094, 10.171, 14.895], [1.861, 6.268, 12.835], [5.793, 0.619, 12.592], [4.331, 7.802, 13.637]]}, "run_times": ["melt and quench of 2 cells with the learned potential PET-MAD, 64 runs (153 atoms): 1,929 to 5,661 s each on 4 vCPUs (AMD EPYC, Intel Xeon).", "r²SCAN relaxation, 128 runs (153 atoms): 96 to 841 s each on 16 vCPUs (AMD EPYC, Intel Xeon).", "HSE06 single point, 4 runs (153 atoms): 446 to 728 s each on 16 vCPUs (AMD EPYC, Intel Xeon)."]}